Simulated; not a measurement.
{"formula": "La5GeS4", "space_group": "I4/m", "property": "Bader charges", "method": {"name": "r²SCAN+rVV10, with Bader's analysis of the density", "program": "our DFT code", "known_error": "In our tests on over 100 crystals, our DFT code's and VASP's mean charges of an element differed by 0.01 e in the median, and by about 0.3 e at most, in perchlorates, where our DFT code's match a calculation with all the electrons."}, "notes": ["A Bader charge is not an oxidation state: in a salt it's usually smaller, and in an alloy it also counts how the atoms share the space.", "Our own script averages the atoms' charges, and gives any maximum of the density on a bond between two like atoms of a non-metal or metalloid to those atoms.", "Electrons between the atoms, as in an electride, count as an atom's unless the density has a maximum there."], "structure": {"cell": {"a": 9.42, "c": 5.946}, "sites": [["La", "2a", 0, 0, 0], ["La", "8h", 0.1987, 0.399, 0], ["Ge", "2b", 0, 0, 0.5], ["S", "8h", 0.1018, 0.699, 0]], "relaxed_in": "r²SCAN+rVV10", "starting_structure": "a calculated one from the Alexandria database"}, "values": {"mean_charges_e": {"La": 1.59, "Ge": -1.88, "S": -1.52}, "mean_basin_volumes_Å3": {"La": 22.9, "Ge": 34.3, "S": 28.8}}, "ground_state": {"method": "r²SCAN+rVV10", "program": "our DFT code", "energy_above_hull_meV_per_atom": 1, "magnetic_order": "none"}, "run_times": {"this_property": ["Our DFT code, r²SCAN+rVV10 single point with Bader charges (10 atoms, 360 k-points): 9 s on 16 vCPUs (AMD EPYC)."]}}